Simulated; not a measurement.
{"material": "Fm-3m NiSi₂(110) on P4/mmm MnIr(112)", "family": "joints between two conductors", "design": {"substrate": "MnIr", "film": "NiSi2", "fit": 1}, "method": "One abrupt interface between two stoichiometric slabs in vacuum, at 0 K, with the film strained to the substrate. Indices are on the axes of each space group's standard setting. Each crystal was relaxed beforehand in r²SCAN+rVV10 in VASP. The learned potential PET-MAD ranked its faces and endings, and with D3 chose the arrangement, and but for magnetic metals and some other magnets set the film's thinning and inner displacements and each slab's far face, which DFT holds as they are. r²SCAN+rVV10 in our DFT code (PAW, 480 eV, dipole correction) relaxed up to 6 Å on each side of the interface, and the same atoms of each slab alone, for up to three pairs of endings. The values are those of the pair with the highest work of separation less the cost of its two cuts, which is the potential's less what the bare slabs gain in DFT.", "check_against_measurements": {"summary": "The works were compared with published values for 30 pairs. The 6 pairs of solid elements, whose values rest on estimated surface energies, were 0.27 J/m² off (root mean square), but the 24 of a metal on a carbide, nitride or boride, mostly measured as liquid drops and then raised by 28% (the median by which the solid metals' calculated surface energies exceed their liquids' measured surface tensions), were 1.3 J/m² too high on average, and their differences hardly beat predicting none (1.15 against 1.26 J/m²). The work functions of 41 faces, nearly all of elements, were 0.31 eV off, and 0.11 eV too low on average. Works between other compounds, and the distance, are unchecked. About a fifth of the library was added after this comparison: most of its magnets, ordered alloys and semimetals, every crystal of over 24 atoms, and those with Pr, Nd or a noble gas.", "properties": {"work of separation": {"bar": "missed, with an error in a change of 1.18 J/m², against a bar of 0.45 and 1.44 for predicting no change", "least_change_taken_as_resolved": "1.45 J/m²"}, "contact potential": {"bar": "missed, with an error in a change of 0.41 eV, against a bar of 0.30 and 0.82 for predicting no change", "least_change_taken_as_resolved": "0.45 eV"}}}, "warnings": ["r²SCAN often makes a magnetic metal's moments too large, as it may MnIr's.", "Nothing tests how far the two crystals would react in time, or whether this interface could be grown. Other faces, endings or oxygen contents can give very different values."], "substrate": {"formula": "MnIr", "space_group": "P4/mmm", "lattice_lengths_A": [2.728, 2.728, 3.598], "face": "(112)", "cells_in_the_ending": 1, "outer_planes_before_relaxing": "MnIr, MnIr at 1.3 Å, MnIr at 2.6 Å", "on_the_relaxed_bare_face": "each element's outermost atom lies at a depth of 0.0 Å for Mn and 0.2 Å for Ir", "bare_work_function_eV": 4.32}, "film": {"formula": "NiSi2", "space_group": "Fm-3m", "lattice_lengths_A": [5.375, 5.375, 5.375], "face": "(110)", "cells_in_the_ending": 1, "outer_planes_before_relaxing": "NiSi₂, NiSi₂ at 1.9 Å", "on_the_relaxed_bare_face": "each element's outermost atom lies at a depth of 0.0 Å for Si and 0.1 Å for Ni", "note": "The lattice lengths are the unstrained crystal's, and the bare levels the strained film's.", "bare_work_function_eV": 4.7}, "fit": "1 cell of NiSi₂(110) on 1 of MnIr(112), with [1-10] along [1-10], in 20.4 Å² and 39 atoms; the film is strained by +1.5% and −1.8% in the plane and +0.5% along its normal", "values": {"work_of_separation_J_per_m2": 3.73, "shortest_distance_across_A": 2.43, "contact_potential_eV": 0.38}, "standard_errors": {}, "definitions": {"work_of_separation_J_per_m2": "The energy to part the interface into two relaxed slabs, with the film still strained.", "shortest_distance_across_A": "The shortest distance between an atom of the substrate and one of the film.", "contact_potential_eV": "The film's work function less the substrate's, on the bare faces that join."}, "search": ["the learned potential PET-MAD, with D3's dispersion, relaxed 32 placings, and has a work of separation of 4.25 J/m² for this one", "MnIr ends, before relaxing and in one cell of its face, in MnIr, MnIr at 1.3 Å, MnIr at 2.6 Å", "NiSi₂ ends, before relaxing and in one cell of its face, in NiSi₂, NiSi₂ at 1.9 Å", "MnIr's (112) is (101) on the fcc-like axes that are often used for it", "the potential has no spin, and was given V in place of Mn", "in the search, magnetic MnIr kept its bulk's structure throughout"], "other_endings": [], "bonding": "shortest distance across 2.43 Å (Si–Ir, the film's atom first); contacts within 1.17 times their covalent radii and 0.7 Å of both atoms' shortest: Si–Ir 9.8 per nm² at 2.43 Å, Ni–Mn 4.9 per nm² at 2.48 Å, Ni–Ir 4.9 per nm² at 2.49 Å, Si–Mn 9.8 per nm² at 2.65–2.66 Å", "magnetism": ["bulk MnIr is antiferromagnetic, with 3.4 µB on Mn, which came lowest from 6 collinear starts in VASP's r²SCAN before it was relaxed, by 252 meV for each magnetic atom; longer and non-collinear orders weren't tried, and the real crystal's may differ", "in our DFT code's spheres, which differ from VASP's, its magnetic atoms nearest the interface have 3.5 µB on Mn, against 4.0 µB on Mn at the bare face; inside the slab they have 3.4 µB on Mn", "MnIr's cells are counted as magnetic ones, and its slab's moments needn't cancel", "with spins started as in the bulk, the joined cell has 4.0 µB, and its parts 3.8"], "moments_of_the_structures_atoms_bohr_magnetons": [3.98, 0.0, -3.57, 0.03, 3.39, -0.0, -3.4, -0.01, 3.37, -0.01, -3.35, -0.01, 3.38, 0.01, -3.46, 0.09, 3.52, 0.05, -0.0, -0.0, -0.0, -0.0, -0.0, -0.0, -0.0, -0.0, -0.0, -0.01, -0.0, -0.0, -0.01, 0.0, -0.0, -0.03, -0.01, 0.0, 0.02, -0.03, -0.0], "structure": {"cell_A": [[3.858, 0.0, 0.0], [0.0, 5.276, 0.0], [0.0, 0.0, 38.4]], "symbols": "Mn Ir Mn Ir Mn Ir Mn Ir Mn Ir Mn Ir Mn Ir Mn Ir Mn Ir Ni Si Si Ni Si Si Ni Si Si Ni Si Si Ni Si Si Ni Si Si Ni Si Si", "substrate_atoms": 18, "positions_from_the_learned_potential_A": [[0.0, 4.54, 7.26], [0.0, 1.9, 7.26], [1.93, 0.68, 8.58], [1.93, 3.31, 8.58], [0.0, 2.09, 9.9], [0.0, 4.72, 9.9], [1.93, 3.5, 11.21], [1.93, 0.86, 11.21], [0.0, 4.91, 12.53], [0.0, 2.27, 12.53], [1.93, 1.04, 13.84], [1.93, 3.68, 13.84], [0.0, 2.45, 15.16], [0.0, 5.09, 15.16], [1.93, 3.86, 16.47], [1.93, 1.23, 16.47], [0.0, 0.0, 17.79], [0.0, 2.64, 17.79], [0.01, 1.29, 31.03], [1.94, 5.18, 31.14], [1.94, 2.67, 31.13], [1.94, 3.93, 29.08], [0.01, 2.62, 29.23], [0.01, 5.23, 29.23], [0.01, 1.29, 27.28], [1.94, 5.26, 27.27], [1.94, 2.58, 27.27], [1.94, 3.92, 25.39], [0.0, 2.61, 25.39], [0.01, 5.24, 25.39], [0.0, 1.29, 23.54], [1.93, 5.26, 23.48], [1.93, 2.61, 23.45], [1.94, 3.94, 21.57], [0.01, 2.65, 21.65], [0.01, 5.25, 21.62], [0.02, 1.3, 19.9], [1.94, 0.09, 19.62], [1.93, 2.89, 19.29]], "relaxed_positions_A": [[0.0, 4.54, 7.26], [0.0, 1.9, 7.26], [1.93, 0.68, 8.58], [1.93, 3.31, 8.58], [0.0, 2.09, 9.9], [0.0, 4.72, 9.9], [1.93, 3.5, 11.21], [1.93, 0.86, 11.21], [0.0, 4.91, 12.53], [0.0, 2.27, 12.53], [1.93, 1.04, 13.86], [1.93, 3.68, 13.84], [0.0, 2.45, 15.14], [0.0, 5.09, 15.17], [1.93, 3.88, 16.5], [1.93, 1.24, 16.46], [0.0, 0.01, 17.77], [0.0, 2.66, 17.77], [0.01, 1.3, 31.05], [1.94, 5.19, 31.16], [1.94, 2.68, 31.16], [1.93, 3.93, 29.1], [0.01, 2.63, 29.25], [0.0, 5.24, 29.25], [0.0, 1.29, 27.31], [1.93, 5.27, 27.29], [1.93, 2.59, 27.3], [1.93, 3.93, 25.41], [0.0, 2.62, 25.41], [0.0, 5.24, 25.41], [0.0, 1.29, 23.57], [1.93, 5.26, 23.46], [1.93, 2.61, 23.46], [1.93, 3.94, 21.57], [0.0, 2.65, 21.64], [0.0, 5.25, 21.6], [0.0, 1.33, 19.88], [1.93, 0.05, 19.6], [1.93, 2.82, 19.24]], "largest_force_eV_per_A": 0.017}, "run_times": ["structure search with the learned potential PET-MAD and D3 (39 atoms): 93 s on 16 vCPUs (AMD EPYC).", "r²SCAN+rVV10 relaxation of a slab in our DFT code, 3 runs (18 to 39 atoms): 29 to 321 s each on 16 vCPUs (AMD EPYC, Intel Xeon).", "r²SCAN+rVV10 single point of a slab in our DFT code, 3 runs (18 to 39 atoms): 21 to 158 s each on 16 vCPUs (AMD EPYC, Intel Xeon)."]}